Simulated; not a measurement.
{"formula": "Ti4GaC3", "space_group": "P6_3/mmc", "property": "Bader charges", "method": {"name": "r²SCAN, with Bader's analysis of the density", "program": "our DFT code", "known_error": "In our tests on over 100 crystals, our DFT code's and VASP's mean charges of an element differed by 0.01 e in the median, and by about 0.3 e at most, in perchlorates, where our DFT code's match a calculation with all the electrons."}, "notes": ["Sites are numbered by element in the order of the structure's list, and are given only where an element's atoms differ by 0.05 e or more.", "A Bader charge is not an oxidation state: in a salt it's usually smaller, and in an alloy it also counts how the atoms share the space.", "Our own script averages the atoms' charges, and gives any maximum of the density on a bond between two like atoms of a non-metal or metalloid to those atoms.", "Electrons between the atoms, as in an electride, count as an atom's unless the density has a maximum there."], "structure": {"cell": {"a": 3.08, "c": 23.174}, "sites": [["Ti", "4e", 0, 0, 0.1554], ["Ti", "4f", "1/3", "2/3", 0.0517], ["Ga", "2c", "1/3", "2/3", 0.25], ["C", "2a", 0, 0, 0], ["C", "4f", "1/3", "2/3", 0.6099]], "relaxed_in": "r²SCAN", "starting_structure": "a calculated one from the Materials Project"}, "values": {"mean_charges_e": {"Ti": 1.66, "Ga": -0.94, "C": -1.9}, "charges_of_unlike_sites_e": {"Ti1": 1.56, "Ti2": 1.77}, "mean_basin_volumes_Å3": {"Ti": 8.7, "Ga": 22.1, "C": 12.8}}, "ground_state": {"method": "r²SCAN", "program": "our DFT code", "energy_above_hull_meV_per_atom": 0, "magnetic_order": "none"}, "run_times": {"this_property": ["Our DFT code, r²SCAN single point with Bader charges (16 atoms, 768 k-points): 30 s on 4 vCPUs (AMD EPYC)."]}}